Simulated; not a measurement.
{"formula": "MnAl(HPO4)2(OH)·6H2O", "space_group": "P-1", "property": "relaxed structure and formation energy", "method": {"name": "r²SCAN+U+rVV10 (U = 1.7 eV on Mn)", "program": "dft", "known_error": "On oxides and halides with a U in our tests, it missed measured formation enthalpies by 0.03 eV per atom and volumes by 2% on average. Its competing phases and elements may have used one too. Put on one zero, their energies agreed within 0.13 meV per atom in nine of ten, but about one magnetic run in fifty ended in another state."}, "notes": ["The hull is built from a list of measured and predicted phases of these elements, in the same method. Most of those were relaxed by a learned potential and then loosely by DFT, which in a few left the potential's cell as it was.", "The energies of the metals with a U, and of O₂, F₂ and Cl₂, each have a shift that is fitted to measured formation enthalpies.", "The formation energy leaves out zero-point energy, which matters with so much hydrogen.", "A label such as Al1 counts that element's sites, in the structure's order.", "In our tests on oxides of divalent Mn or Ni, the gap in r²SCAN with a U was mostly too narrow, by up to 1.8 eV.", "r²SCAN+U+rVV10 can choose the wrong magnetic order, or give one to a crystal that really has none."], "caution": "Some of these results are doubtful; see the notes after them.", "values": {"formation_energy_eV_per_atom": -1.638, "energy_above_hull_meV_per_atom": 5, "band_gap_eV": 4.18, "gap_is_direct": true, "least_direct_gap_eV": 4.18, "density_g_per_cm3": 2.31, "volume_Å3_per_atom": 8.45, "magnetic_order": "ferromagnetic", "kind_of_order_is_decided_in_this_method": false, "net_moment_μB_per_formula_unit": 5.0, "dimensions_of_bonding": 2, "is_polar": false, "nearest_neighbours_Å": {"H–O": 0.97, "P–O": 1.52, "Al–O": 1.85, "Mn–O": 2.12}, "neighbours": {"Mn": "6 O at 2.12 to 2.24 Å [MnO₆ octahedron, angles 87 to 94°]", "Al1 and Al2": "6 O at 1.85 to 1.93 Å [AlO₆ octahedron]", "H1, H2, H4, H5, H6, H7, H8, H9, H11, H12 and H13": "1 O at 0.97 to 0.98 Å, facing 1 O at 1.75 to 1.90 Å (O–H···O 157 to 174°)", "H3": "1 O at 0.97 Å, facing 1 O at 2.14 Å (O–H···O 140°)", "H10, H14 and H15": "1 O at 0.99 to 1.02 Å, facing 1 O at 1.54 to 1.73 Å (O–H···O 175 to 176°)", "P1 and P2": "4 O at 1.52 to 1.61 Å", "O1, O6, O13 and O14": "1 P at 1.52 Å and 1 Al at 1.89 to 1.93 Å (P–O–Al 130 to 139°)", "O2 and O11": "2 H at 0.97 to 0.99 Å (107 to 109° apart)", "O3, O4, O8 and O9": "2 H at 0.98 Å (104 to 109° apart) and 1 Mn at 2.12 to 2.20 Å", "O5 and O15": "1 P at 1.52 to 1.53 Å and 1 Mn at 2.21 to 2.24 Å (P–O–Mn 133 to 136°)", "O7": "1 H at 0.97 Å and 2 Al at 1.85 Å (Al–O–Al 135°)", "O10 and O12": "1 H at 0.98 to 1.02 Å and 1 P at 1.60 to 1.61 Å"}, "shortest_distances_of_other_pairs_Å": {"Al–Al": 3.42}, "lowest_mixture_of_other_formulas": [{"formula": "H2O", "space_group": "R-3", "share_of_atoms": 0.335, "formation_energy_eV_per_atom": -1.085, "structure_is_from": "the Materials Project"}, {"formula": "AlPO4·2H2O", "space_group": "Pbca", "share_of_atoms": 0.282, "formation_energy_eV_per_atom": -2.036}, {"formula": "Mn5(HPO4)2(PO4)2·4H2O", "space_group": "C2/c", "share_of_atoms": 0.229, "formation_energy_eV_per_atom": -1.928, "structure_is_from": "the Materials Project"}, {"formula": "Al(HPO4)(H2PO4)·4H2O", "space_group": "P2_1", "share_of_atoms": 0.153, "formation_energy_eV_per_atom": -1.714, "structure_is_by_analogy": true}], "energy_above_that_mixture_meV_per_atom": 5}, "measured": ["Measured: density 2.25 g/cm³ (sinkankasite, triclinic, calculated from X-ray cell).", "Measured: density 2.27 g/cm³ (sinkankasite, triclinic).", "Measured: volume 8.69 Å³/atom (diffraction)."], "structure": {"cell": {"a": 6.838, "b": 9.254, "c": 9.859, "alpha": 100.1, "beta": 107.42, "gamma": 97.49}, "sites": [["Mn", "2i", 0.1936, 0.7881, 0.4518], ["Al", "1a", 0, 0, 0], ["Al", "1d", 0.5, 0, 0], ["H", "2i", 0.01, 0.1581, 0.315], ["H", "2i", 0.0294, 0.4812, 0.3133], ["H", "2i", 0.0446, 0.4046, 0.1122], ["H", "2i", 0.1633, 0.532, 0.9091], ["H", "2i", 0.1835, 0.4944, 0.4728], ["H", "2i", 0.1755, 0.8074, 0.1843], ["H", "2i", 0.1956, 0.8116, 0.951], ["H", "2i", 0.218, 0.0886, 0.5721], ["H", "2i", 0.2193, 0.8199, 0.7285], ["H", "2i", 0.2772, 0.3484, 0.6303], ["H", "2i", 0.3475, 0.0916, 0.4628], ["H", "2i", 0.3768, 0.3927, 0.0337], ["H", "2i", 0.4157, 0.8287, 0.2402], ["H", "2i", 0.4172, 0.351, 0.5283], ["H", "2i", 0.4658, 0.4639, 0.2899], ["P", "2i", 0.2292, 0.2102, 0.8443], ["P", "2i", 0.3844, 0.2161, 0.2433], ["O", "2i", 0.0687, 0.158, 0.9131], ["O", "2i", 0.0916, 0.6099, 0.8758], ["O", "2i", 0.0933, 0.8067, 0.644], ["O", "2i", 0.1132, 0.5516, 0.4048], ["O", "2i", 0.1306, 0.2183, 0.686], ["O", "2i", 0.1655, 0.1214, 0.191], ["O", "2i", 0.2282, 0.9203, 0.9826], ["O", "2i", 0.276, 0.0268, 0.5087], ["O", "2i", 0.2911, 0.7839, 0.2583], ["O", "2i", 0.3276, 0.382, 0.9274], ["O", "2i", 0.361, 0.4154, 0.5923], ["O", "2i", 0.3576, 0.3785, 0.2147], ["O", "2i", 0.402, 0.1205, 0.8613], ["O", "2i", 0.4817, 0.8413, 0.8448], ["O", "2i", 0.4922, 0.233, 0.4069]], "relaxed_in": "r²SCAN+U+rVV10 (U = 1.7 eV on Mn)", "before_relaxation": {"source": "a calculated one from the Open Quantum Materials Database", "space_group": "P-1", "cell": {"a": 6.785, "b": 9.029, "c": 9.677, "alpha": 100.35, "beta": 107.22, "gamma": 97.7}, "sites": [["Mn", "2i", 0.195, 0.7821, 0.4491], ["Al", "1a", 0, 0, 0], ["Al", "1d", 0.5, 0, 0], ["H", "2i", 0.0129, 0.1611, 0.3126], ["H", "2i", 0.0196, 0.4697, 0.3019], ["H", "2i", 0.0517, 0.4118, 0.1076], ["H", "2i", 0.1678, 0.5295, 0.9135], ["H", "2i", 0.1694, 0.4855, 0.4702], ["H", "2i", 0.1696, 0.7948, 0.1774], ["H", "2i", 0.1921, 0.8045, 0.9506], ["H", "2i", 0.2174, 0.0877, 0.5702], ["H", "2i", 0.2215, 0.816, 0.729], ["H", "2i", 0.27, 0.3467, 0.6311], ["H", "2i", 0.3546, 0.0931, 0.4609], ["H", "2i", 0.3719, 0.4013, 0.0406], ["H", "2i", 0.4142, 0.8179, 0.2309], ["H", "2i", 0.4169, 0.3525, 0.525], ["H", "2i", 0.4837, 0.4825, 0.2965], ["P", "2i", 0.2315, 0.2155, 0.8428], ["P", "2i", 0.3845, 0.2261, 0.2449], ["O", "2i", 0.0663, 0.1606, 0.9103], ["O", "2i", 0.0896, 0.6105, 0.885], ["O", "2i", 0.0915, 0.803, 0.6432], ["O", "2i", 0.0977, 0.5425, 0.3987], ["O", "2i", 0.1341, 0.2218, 0.6803], ["O", "2i", 0.1644, 0.1261, 0.1948], ["O", "2i", 0.2276, 0.9182, 0.9822], ["O", "2i", 0.2815, 0.0248, 0.5072], ["O", "2i", 0.2887, 0.7673, 0.2497], ["O", "2i", 0.3276, 0.392, 0.9298], ["O", "2i", 0.3588, 0.4183, 0.5939], ["O", "2i", 0.3611, 0.3911, 0.2127], ["O", "2i", 0.4067, 0.1243, 0.8592], ["O", "2i", 0.477, 0.8362, 0.8415], ["O", "2i", 0.492, 0.2445, 0.4131]]}}, "notes_on_the_results": {"notes": ["DFT reaches this structure both by itself and after a learned potential has taken the relaxation's first steps. No distortion of lower symmetry was looked for, except any that an order of spins or orbitals brings, so the crystal may be unstable against one.", "The lowest orders that were compared lie within 1 meV per magnetic atom of each other, so in this method the crystal would order only below about 10 K, if at all, unless other pairs of spins couple more strongly.", "Through its 6 O, Mn shares corners with 2 P. Through its 6 O, each Al shares corners with 2 Al (Al–O–Al 135°) and 4 P. Through its 4 O, each P shares corners with 1 Mn and 2 Al.", "The strongest bonds, judged by their lengths, form layers and separate H₂O groups, and the shortest contact between those is H–O at 1.54 Å. Between atoms other than H it is O–O at 2.56 Å.", "The formation energy is relative to Mn's fitted energy, fcc Al, H₂ molecules, black P (measured enthalpies usually start from red P or else from white P, which lies higher) and O₂'s fitted energy.", "The magnetic order is undecided, since the lowest states are too close to rank with confidence.", "The gap depends on the order: in r²SCAN+U+rVV10 and on the same k-points, another state, with opposed spins and no net moment, has a gap that is 0.10 eV wider.", "Occupations of the d shells' natural orbitals, out of 1 for each spin, with U = 1.7 eV on Mn: Mn, majority 1.00 × 3, 0.99 × 2 and minority 0.08, 0.07, 0.02 × 2, 0.01.", "The band gap is direct, at Γ. Both edges of the gap belong to the majority spin."]}, "run_times": {"relaxation_and_ground_state": ["The learned potential PET-OMat, first guess at the structure, which DFT may not use (68 atoms): 18 s on 4 vCPUs (Intel Xeon).", "r²SCAN+U+rVV10 single point, 24 runs (spin-polarised): from 15 s (68 atoms, 20 k-points, light settings) to 44 s (136 atoms, 12 k-points, light settings) on 16 vCPUs (AMD EPYC), summing to 11 min.", "r²SCAN+U+rVV10 relaxation, 4 runs (68 atoms, spin-polarised): from 39 s (12 k-points, 9 steps) to 2.3 min (72 k-points, 2 steps) on 16 vCPUs (AMD EPYC), summing to 6.2 min.", "r²SCAN+U+rVV10 single point with band energies, 2 runs (68 atoms, 72 k-points, spin-polarised): 57 s (bands at 7 k-points) and 1.8 min (bands at 77 k-points) on 16 vCPUs (AMD EPYC).", "Together these used 5.3 vCPU-hours."]}}